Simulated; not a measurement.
{"formula": "Hf4AlC2Sb", "space_group": "P-6m2", "property": "electric field gradients and quadrupole couplings", "method": {"name": "r²SCAN", "program": "dft", "known_error": "In our tests on 74 crystals, 83 quadrupole couplings of various elements lay typically 10% from the measured ones, and within 25% four times in five, though small ones can be far off."}, "notes": ["The gradients are for atoms at rest. Vzz is the tensor's principal value of largest size. A coupling is the size of eQVzz/h, for the isotope's tabulated quadrupole moment Q (Stone, IAEA, INDC(NDS)-0833, 2021). A site's number counts its element's sites in the structure's order.", "Spin–orbit coupling is left out, which can move the gradients at and beside Hf and Sb. In our tests it moved some heavy elements' by next to nothing, and Bi's in Bi₂Se₃ by over half."], "caution": "Some of these results are doubtful; see the notes after them.", "structure": {"cell": {"a": 3.328, "c": 14.108}, "sites": [["Hf", "2g", 0, 0, 0.3373], ["Hf", "2h", "1/3", "2/3", 0.1633], ["Al", "1a", 0, 0, 0], ["C", "2i", "2/3", "1/3", 0.2514], ["Sb", "1d", "1/3", "2/3", 0.5]], "relaxed_in": "r²SCAN", "starting_structure": "a calculated one from the Open Quantum Materials Database"}, "values": {"sites": {"Hf1": {"Vzz_1e21_V_per_m2": 9.36, "asymmetry": 0.0, "isotope": "177Hf", "quadrupole_coupling_size_MHz": 762, "highest_NQR_line_MHz": 163}, "Hf2": {"Vzz_1e21_V_per_m2": 8.43, "asymmetry": 0.0, "isotope": "177Hf", "quadrupole_coupling_size_MHz": 687, "highest_NQR_line_MHz": 147}, "Al": {"Vzz_1e21_V_per_m2": -5.26, "asymmetry": 0.0, "isotope": "27Al", "quadrupole_coupling_size_MHz": 18.6, "highest_NQR_line_MHz": 5.59}, "C": {"Vzz_1e21_V_per_m2": 0.18, "asymmetry": 0.0}, "Sb": {"Vzz_1e21_V_per_m2": -19.6, "asymmetry": 0.0, "Vzz_axis": "along c", "isotope": "121Sb", "quadrupole_coupling_size_MHz": 257, "highest_NQR_line_MHz": 77.1}}}, "ground_state": {"method": "r²SCAN", "program": "dft", "energy_above_hull_meV_per_atom": 44, "magnetic_order": "none"}, "notes_on_the_results": {"notes": ["By Löwdin's projections, Sb's p orbital along the axis of Vzz holds 1.31 electrons, and the two across it 1.11 each on average. These counts move charge from anions to cations, so they compare only between sites with like neighbours, and to about 0.03 electron. In our tests such counts followed large changes of a gradient, but not always those of about 10%.", "At Hf1, Hf2, Al and C, a coarser mesh of k-points may change the gradient by up to a quarter, or by 0.04 × 10²¹ V/m² where it is small."]}, "run_times": {"this_property": ["r²SCAN single point with electric field gradients (8 atoms, 3,750 k-points): 23 s on 16 vCPUs (AMD EPYC).", "r²SCAN single point with electric field gradients (8 atoms, 1,805 k-points): 46 s on 4 vCPUs (AMD EPYC).", "r²SCAN single point (8 atoms, 900 k-points): 32 s on 4 vCPUs (AMD EPYC).", "Together these used 11 vCPU-minutes."]}}